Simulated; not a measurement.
{"formula": "Ca6AsP2I3", "space_group": "C2/m", "property": "relaxed structure and formation energy", "method": {"name": "r²SCAN+rVV10", "program": "dft"}, "notes": ["A learned potential took the relaxation's first steps, and DFT finished it. No distortion of lower symmetry was looked for, except any that an order of spins or orbitals brings, so the crystal may be unstable against one.", "The values with spin–orbit coupling rest on a further run, with no atom moved. All the others leave it out.", "The hull is built from a list of measured and predicted phases of these elements, in the same method. Most of those were relaxed by a learned potential and then loosely by DFT, which in a few left the potential's cell as it was.", "A label such as Ca1 counts that element's sites, in the structure's order.", "Our list of phases has no other structure of this formula, so none was compared.", "The gap in r²SCAN+rVV10 is typically 20 to 30% too narrow, by our tests."], "values": {"formation_energy_eV_per_atom": -1.649, "energy_above_hull_meV_per_atom": 0, "cohesive_energy_eV_per_atom": 3.97, "band_gap_eV": 1.86, "gap_is_direct": false, "least_direct_gap_eV": 2.14, "density_g_per_cm3": 3.54, "volume_Å3_per_atom": 29.62, "magnetic_order": "none", "formation_energy_with_spin_orbit_eV_per_atom": -1.641, "band_gap_with_spin_orbit_eV": 1.8, "least_direct_gap_with_spin_orbit_eV": 2.11, "dimensions_of_bonding": 3, "is_polar": false, "nearest_neighbours_Å": {"Ca–P": 2.85, "Ca–As": 2.89, "Ca–I": 3.34}, "neighbours": {"Ca1": "2 P at 2.85 Å, 1 As at 2.89 Å and 3 I (1 at 3.34 and 2 at 3.38 Å) [CaP₂AsI₃ octahedron, angles 79 to 98°]", "Ca2": "2 P at 2.85 Å, 1 As at 2.89 Å and 3 I (1 at 3.34 and 2 at 3.38 Å) [CaP₂AsI₃ octahedron, angles 79 to 98°]", "As": "6 Ca at 2.89 Å", "P": "6 Ca at 2.85 Å", "I1": "6 Ca (2 at 3.34 and 4 at 3.38 Å)", "I2": "6 Ca (2 at 3.34 and 4 at 3.38 Å)"}, "shortest_distances_of_other_pairs_Å": {"Ca–Ca": 3.72}, "lowest_mixture_of_other_formulas": [{"formula": "Ca2PI", "space_group": "R-3m", "share_of_atoms": 0.667, "formation_energy_eV_per_atom": -1.647, "structure_is_from": "the Materials Project"}, {"formula": "Ca2AsI", "space_group": "R-3m", "share_of_atoms": 0.333, "formation_energy_eV_per_atom": -1.653, "structure_is_from": "the Materials Project"}], "energy_above_that_mixture_meV_per_atom": 0}, "structure": {"cell": {"a": 7.461, "b": 12.923, "c": 7.781, "beta": 108.64}, "sites": [["Ca", "4i", 0.2743, 0, 0.8079], ["Ca", "8j", 0.2332, 0.1691, 0.1922], ["As", "2a", 0, 0, 0], ["P", "4g", 0, 0.3334, 0], ["I", "2d", 0, 0.5, 0.5], ["I", "4h", 0, 0.1664, 0.5]], "relaxed_in": "r²SCAN+rVV10", "before_relaxation": {"source": "a calculated one from the Alexandria database", "space_group": "C2/m", "cell": {"a": 7.511, "b": 13.009, "c": 7.895, "beta": 108.48}, "sites": [["Ca", "4i", 0.2755, 0, 0.8098], ["Ca", "8j", 0.2329, 0.1695, 0.1903], ["As", "2a", 0, 0, 0], ["P", "4g", 0, 0.3334, 0], ["I", "2d", 0, 0.5, 0.5], ["I", "4h", 0, 0.1666, 0.5]]}}, "notes_on_the_results": {"notes": ["Through its 1 As, 2 P and 3 I, each Ca shares edges with 12 Ca, and corners with 6 Ca (Ca–P/As/I–Ca 179 to 180°).", "The formation energy is relative to fcc Ca, grey As, black P (measured enthalpies usually start from red P or else from white P, which lies higher) and solid I₂.", "No moments survive from a start with parallel spins.", "The band gap is indirect, from Γ to the zone-boundary point k = (0.5, 0.5, −0.5). The least direct gap lies at the zone-boundary point k = (0, 1, 0). Here k is in the reciprocal axes of the conventional cell."], "on_the_method": {"known_error": "On compounds with a large volume per atom in our tests, it missed measured formation enthalpies by 0.06 eV per atom and volumes by 1.7% on average. Its competing phases and elements may have used any of our builds. Put on one zero, their energies agreed within 0.13 meV per atom in nine of ten, but about one magnetic run in fifty ended in another state."}}, "run_times": {"relaxation_and_ground_state": ["The learned potential PET-MAD, first guess at the structure, which DFT may not use (12 atoms): 10 s on 4 vCPUs (AMD EPYC).", "r²SCAN+rVV10 single point, 2 runs (12 atoms, 3×3×3 k-mesh): 8 s and 11 s (spin-polarised) on 4 vCPUs (Intel Xeon).", "r²SCAN+rVV10 single point (12 atoms, 5×5×5 k-mesh): 5 s on 16 vCPUs (AMD EPYC).", "r²SCAN+rVV10 relaxation (12 atoms, 3×3×3 k-mesh, 5 steps): 7 s on 16 vCPUs (Intel Xeon).", "r²SCAN+rVV10 single point with band energies, 2 runs (12 atoms, 3×3×3 k-mesh): 6 s (bands at 69 k-points) and 6 s (bands at 47 k-points) on 16 vCPUs (AMD EPYC).", "r²SCAN+rVV10 single point with band energies (12 atoms, 3×3×3 k-mesh, bands at 15 k-points): 14 s on 4 vCPUs (Intel Xeon).", "r²SCAN+rVV10+SOC single point with band energies (12 atoms, 3×3×3 k-mesh, bands at 11 k-points): 9 s on 16 vCPUs (Intel Xeon).", "Together these used 12 vCPU-minutes."]}}